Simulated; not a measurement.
{"formula": "CoMnS4", "space_group": "P2_1/c", "property": "band gap", "method": {"name": "HSE06, without phonons or spin–orbit coupling", "program": "dft", "known_error": "In our tests on 44 magnetic insulators of 3d metals, HSE06 missed the measured gap, mostly an edge of absorption, by 0.7 eV on average, and was usually too wide."}, "notes": ["The least direct gap is taken within one spin.", "HSE06 can open a false gap in a magnetic chalcogenide, pnictide or intermetallic compound of V, Cr, Fe, Co or Ni that is really a metal, or make a real gap far too wide: in one of our tests three times the measured one.", "Coordinates of k are in the reciprocal axes of the conventional cell.", "The remaining notes are on the crystal's structure and ground state.", "Without a U, r²SCAN can turn an insulating sulfide or selenide with moments into a metal, as r²SCAN did GaV₄S₈ in our tests, though most such metals had no gap in HSE06 either.", "r²SCAN can give a metal moments that are too large, or that the real one lacks, and can choose the wrong order."], "values": {"band_gap_eV": 1.13, "gap_type": "indirect", "valence_top_at": "zone-boundary point k = (0.5, 0, 0)", "conduction_bottom_at": "zone-boundary point k = (0.5, 0.5, −0.5)", "least_direct_gap_eV": 1.2, "least_direct_gap_at": "zone-boundary point k = (0.5, 0, 0)"}, "structure": {"cell": {"a": 5.804, "b": 5.886, "c": 5.863, "beta": 90.15}, "sites": [["Co", "2a", 0, 0, 0], ["Mn", "2d", 0.5, 0, 0.5], ["S", "4e", 0.0941, 0.1079, 0.3933], ["S", "4e", 0.385, 0.5968, 0.4045]], "relaxed_in": "r²SCAN", "starting_structure": "a calculated one from the Alexandria database"}, "ground_state": {"method": "r²SCAN", "program": "dft", "energy_above_hull_meV_per_atom": 77, "band_gap_eV": 0.0, "magnetic_order": "ferrimagnetic"}, "notes_on_the_results": {"notes": ["Both edges belong to the majority spin.", "The structure was relaxed as a metal's, since r²SCAN leaves it no gap."]}, "run_times": {"this_property": ["HSE06 single point with band energies (12 atoms, 90 k-points, bands at 10 k-points, spin-polarised): 89 s on 16 vCPUs (AMD EPYC)."]}}